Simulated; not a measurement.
{"formula": "MgZr3Pd4", "space_group": "I4/mmm", "property": "magnetic ground state among collinear orders", "method": {"name": "r²SCAN", "program": "dft", "known_error": "On metals with no moment on V to Ni or in an f shell in our tests, it told rightly whether a magnet has a net moment or is an antiferromagnet in 4 of 7, gave moments to 7 of 18 that have no magnetic order, and made weak magnets' moments several times too large. Its competing phases and elements may have used any of our builds. Put on one zero, their energies agreed within 0.13 meV per atom in nine of ten, but about one magnetic run in fifty ended in another state."}, "notes": ["The moments are spins alone, and a site's is that within a sphere whose radius is about 0.4 of its atom's shortest bond.", "A label such as Zr2 counts that element's sites, in the structure's order."], "caution": "Some of these results are doubtful; see the notes after them.", "values": {"magnetic_order": "antiferromagnetic", "kind_of_order_is_decided_in_this_method": false, "net_moment_μB_per_formula_unit": 0.0, "site_moments_μB": {"Zr2": [0.3, -0.3]}, "list_of_orders": [{"order": "parallel spins", "energy_meV_per_magnetic_atom": -5.3}, {"order": "no moments", "energy_meV_per_magnetic_atom": 0}]}, "structure": {"cell": {"a": 4.507, "c": 14.111}, "sites": [["Mg", "2a", 0, 0, 0], ["Zr", "2b", 0, 0, 0.5], ["Zr", "4e", 0, 0, 0.2411], ["Pd", "8g", 0, 0.5, 0.1169]], "relaxed_in": "r²SCAN", "starting_structure": "a calculated one from the Alexandria database"}, "ground_state": {"method": "r²SCAN", "program": "dft", "energy_above_hull_meV_per_atom": 65}, "notes_on_the_results": {"notes": ["By their coarse meshes of k-points, the list's energies can be several meV off.", "The magnetic order is undecided, since the lowest states are too close to rank with confidence. One of them has a net moment of 1.0 μB per formula unit, and the values are for another. Spins are parallel out to 6.37 Å, and opposed in all of the Zr2–Zr2 pairs at 6.80 Å and in none at 7.13 Å. The spins form alternating (001) layers, 7.1 Å apart. DFT often gives a metal weak moments that the real one lacks, so this one's may not be real.", "This is the lowest state found from ten collinear starts. The list's distances and energies, per magnetic atom, are from rougher runs with fewer k-points, on the structure relaxed from parallel spins. With the two compared states relaxed and with the full k-points, this state lies 0.8 meV per magnetic atom below parallel spins. The atoms that count as magnetic here are 2/3 of the Zr."]}}